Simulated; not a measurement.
{"pair": "H–Ru", "atomic_numbers": [1, 44], "series": ["Short-range repulsion between H and another atom", "Short-range repulsion between Ru and another atom"], "about": "The energy of two neutral atoms as they're pushed together, over that of the separate atoms in the same method. It sets how an ion scatters and slows in plasma etching, sputtering and implantation. Each value is that of the lowest electronic state found with the nuclei at rest. A real collision can be too fast to stay in that state, and can eject electrons, and in a solid the neighbours change the last few eV.", "method": "All-electron calculations in PySCF, spin-unrestricted, with scalar relativity (spin-free X2C), Gaussian nuclei, density fitting and no spin–orbit coupling. The basis is Dyall's uncontracted all-electron triple-zeta one, to which we added even-tempered diffuse functions, and d and f functions in its gaps. It has no counterpoise correction. Of the functionals, r²SCAN is the main one, and only ωB97M-V has a term for dispersion.", "search": "At each distance r²SCAN searched the spins and the numbers of filled σ, π, δ and φ orbitals, in the like double-zeta basis, with real orbitals and the symmetry C2v. It moved one electron at a time, tried the neighbouring distances' configurations and orbitals, and tried opposite spins on the two atoms. The other methods ranked up to twelve of its configurations within 2 eV of its lowest, in that basis. Its own lowest few and each of theirs were then run in the triple-zeta basis, where each method gives its lowest. They all start from r²SCAN's orbitals, so they can miss a state that it puts higher or lacks, as where Hartree–Fock would part the two spins further, or slide into another of the same symmetry. No solution's stability was tested, so one may be a saddle point, and too high. For each free atom, up to eight within 2 eV were run in every method. A d-block atom was also run from every high-spin filling of its s and d orbitals, and of their hybrids. Under about 100 eV, Hartree–Fock then made a like search of its own for the pair, and gives the lower of its two results. MP2 and CCSD(T) weren't run on that search's states.", "correlated_methods": "CCSD(T) is unrestricted MP2 in the triple-zeta basis, plus the difference between CCSD(T) and MP2 in the double-zeta one, without its highest empty orbitals. For the pair it's the lowest over the configurations that are lowest in r²SCAN, ωB97M-V or MP2. A run with an amplitude over 0.6 has broken down, and isn't counted, for the pair or for an atom. CCSD(T) also needs the same Hartree–Fock determinant in both bases. So under 100 eV it isn't given where a jump in the difference between their MP2 correlation energies suggests otherwise, as at about 0.2% of points. MP2 and CCSD(T) correlate the outer 35 of the 45 electrons, and are given only at distances where a gap still lies between those and the rest. In MP2 tests of four heavy pairs that freeze shallow shells, that raised the repulsion by up to 4% at 20 to 110 eV, and by up to 16% at a few eV.", "formulas": "ZBL, Kr–C and Molière aren't calculations of this pair. They're the general screened Coulomb formulas that simulators of sputtering and implantation use, with the last two on Firsov's screening length, as in SDTrimSP's manual (Mutzke et al., report IPP 2019-02).", "numerical_checks": "A sample of 89 pairs was searched again, about twice as widely. Atoms with open d shells are the hardest to search, and there is one such atom in 39 of those pairs, and two in 14. Of the sample's 1845 distances, the second search was over 0.05 eV lower at 5 (at worst by 0.08 eV, for Mg–La at 2.2 Å, or 4% of its energy of 2.11 eV), and the first at 4 (at worst by 0.12 eV, for Br–Zr at 2 Å, or 7.1% of its energy of -1.67 eV). At 24 test geometries of 12 pairs, a much finer grid, exact integrals on the same density, and dropping fewer nearly dependent functions each moved r²SCAN's repulsion by at most 0.004 eV, and at most 0.7%.", "lab_check": "This sort of pair hasn't been checked against measurements, which we have only for pairs of noble gases. Pairs of noble gases missed our check against 26 curves of 14 pairs, which were fitted to the scattering of fast beams between 1954 and 1974, and mostly come from one review (Leonas, Sov. Phys. Usp. 15, 266 (1973)). At the middles of those curves, from 0.4 to 78 eV, r²SCAN's closest approach is off by a mean 5.4% (the mark was 5%, the signed mean is +3.7% and the worst 13%), CCSD(T)'s by 5.4% and the ZBL formula's by 9.7%. In its changes between pairs, of a mean 0.61 Å, r²SCAN is off by 21% (the mark was a third), with the right sign in 219 of the 222 over 0.1 Å.", "free_atoms_in_r²SCAN": {"H": {"spin": 1, "highest_filled_level_eV": -8.03}, "Ru": {"spin": 4, "highest_filled_level_eV": -4.29}}, "energies_eV": [{"distance_Å": 0.05, "r²SCAN": 8339.6, "LDA": 8339.1, "PBE0": 8339.5, "ωB97M-V": 8339.1, "Hartree–Fock": 8341.3, "MP2": 8339.3, "CCSD(T)": 8339.8, "ZBL": 8721.0, "Kr–C": 8691.1, "Molière": 8265.3}, {"distance_Å": 0.07, "r²SCAN": 5216.1, "LDA": 5215.2, "PBE0": 5215.9, "ωB97M-V": 5215.4, "Hartree–Fock": 5217.8, "MP2": 5215.7, "CCSD(T)": 5216.2, "ZBL": 5488.6, "Kr–C": 5435.8, "Molière": 5174.9}, {"distance_Å": 0.1, "r²SCAN": 3046.9, "LDA": 3045.6, "PBE0": 3046.5, "ωB97M-V": 3046.0, "Hartree–Fock": 3048.5, "MP2": 3046.3, "CCSD(T)": 3046.9, "ZBL": 3229.2, "Kr–C": 3168.0, "Molière": 3025.5}, {"distance_Å": 0.125, "r²SCAN": 2109.7, "LDA": 2108.6, "PBE0": 2109.4, "ωB97M-V": 2108.9, "Hartree–Fock": 2111.3, "MP2": 2109.1, "CCSD(T)": 2109.6, "ZBL": 2259.6, "Kr–C": 2202.6, "Molière": 2107.5}, {"distance_Å": 0.15, "r²SCAN": 1530.2, "LDA": 1529.2, "PBE0": 1530.0, "ωB97M-V": 1529.4, "Hartree–Fock": 1531.8, "MP2": 1529.6, "CCSD(T)": 1530.1, "ZBL": 1659.0, "Kr–C": 1610.1, "Molière": 1542.8}, {"distance_Å": 0.2, "r²SCAN": 895.1, "LDA": 894.1, "PBE0": 894.9, "ωB97M-V": 894.3, "Hartree–Fock": 896.8, "MP2": 894.4, "CCSD(T)": 894.9, "ZBL": 981.4, "Kr–C": 949.5, "Molière": 914.0}, {"distance_Å": 0.25, "r²SCAN": 581.5, "LDA": 580.1, "PBE0": 581.1, "ωB97M-V": 580.7, "Hartree–Fock": 583.4, "MP2": 580.8, "CCSD(T)": 581.3, "ZBL": 629.0, "Kr–C": 610.0, "Molière": 593.3}, {"distance_Å": 0.3, "r²SCAN": 401.6, "LDA": 399.9, "PBE0": 401.2, "ωB97M-V": 401.0, "Hartree–Fock": 403.6, "MP2": 400.9, "CCSD(T)": 401.2, "ZBL": 425.2, "Kr–C": 414.3, "Molière": 410.1}, {"distance_Å": 0.35, "r²SCAN": 285.2, "LDA": 283.6, "PBE0": 284.8, "ωB97M-V": 284.6, "Hartree–Fock": 287.2, "MP2": 284.6, "CCSD(T)": 284.9, "ZBL": 298.7, "Kr–C": 292.5, "Molière": 296.6}, {"distance_Å": 0.4, "r²SCAN": 205.0, "LDA": 203.6, "PBE0": 204.6, "ωB97M-V": 204.4, "Hartree–Fock": 206.9, "MP2": 204.5, "CCSD(T)": 204.7, "ZBL": 216.2, "Kr–C": 212.6, "Molière": 221.8}, {"distance_Å": 0.45, "r²SCAN": 148.4, "LDA": 147.2, "PBE0": 148.2, "ωB97M-V": 147.9, "Hartree–Fock": 150.2, "MP2": 148.0, "CCSD(T)": 148.2, "ZBL": 160.4, "Kr–C": 158.1, "Molière": 170.1}, {"distance_Å": 0.5, "r²SCAN": 108.3, "LDA": 107.2, "PBE0": 108.0, "ωB97M-V": 107.8, "Hartree–Fock": 110.0, "MP2": 107.8, "CCSD(T)": 108.0, "ZBL": 121.4, "Kr–C": 119.8, "Molière": 133.1}, {"distance_Å": 0.6, "r²SCAN": 58.85, "LDA": 57.83, "PBE0": 58.62, "ωB97M-V": 58.4, "Hartree–Fock": 60.46, "MP2": 58.44, "CCSD(T)": 58.63, "ZBL": 72.95, "Kr–C": 71.93, "Molière": 84.84}, {"distance_Å": 0.7, "r²SCAN": 32.6, "LDA": 31.61, "PBE0": 32.41, "ωB97M-V": 32.25, "Hartree–Fock": 34.26, "MP2": 32.2, "CCSD(T)": 32.41, "ZBL": 46.1, "Kr–C": 45.27, "Molière": 56.21}, {"distance_Å": 0.8, "r²SCAN": 17.99, "LDA": 17.0, "PBE0": 17.85, "ωB97M-V": 17.73, "Hartree–Fock": 19.77, "MP2": 17.59, "CCSD(T)": 17.82, "ZBL": 30.26, "Kr–C": 29.55, "Molière": 38.2}, {"distance_Å": 0.9, "r²SCAN": 9.477, "LDA": 8.499, "PBE0": 9.401, "ωB97M-V": 9.295, "Hartree–Fock": 11.38, "MP2": 9.083, "CCSD(T)": 9.33, "ZBL": 20.45, "Kr–C": 19.87, "Molière": 26.43}, {"distance_Å": 1.0, "r²SCAN": 4.343, "LDA": 3.392, "PBE0": 4.33, "ωB97M-V": 4.228, "Hartree–Fock": 6.334, "MP2": 3.985, "CCSD(T)": 4.223, "ZBL": 14.15, "Kr–C": 13.67, "Molière": 18.54}, {"distance_Å": 1.1, "r²SCAN": 1.206, "LDA": 0.291, "PBE0": 1.245, "ωB97M-V": 1.138, "Hartree–Fock": 3.222, "MP2": 0.918, "CCSD(T)": 1.111, "ZBL": 9.975, "Kr–C": 9.588, "Molière": 13.14}, {"distance_Å": 1.2, "r²SCAN": -0.696, "LDA": -1.572, "PBE0": -0.619, "ωB97M-V": -0.734, "Hartree–Fock": 1.287, "MP2": -0.89, "CCSD(T)": -0.769, "ZBL": 7.147, "Kr–C": 6.828, "Molière": 9.398}, {"distance_Å": 1.3, "r²SCAN": -1.812, "LDA": -2.646, "PBE0": -1.708, "ωB97M-V": -1.834, "Hartree–Fock": 0.1, "MP2": -1.906, "CCSD(T)": -1.866, "ZBL": 5.192, "Kr–C": 4.923, "Molière": 6.767}], "closest_approach": {"about": "The turning point of a head-on collision with that energy in the centre-of-mass frame, by interpolating each method's energies.", "values": [{"energy_eV": 1, "distance_Å": {"r²SCAN": 1.109, "LDA": 1.072, "PBE0": 1.111, "ωB97M-V": 1.106, "Hartree–Fock": 1.216, "MP2": 1.096, "CCSD(T)": 1.105, "ZBL": 1.883, "Kr–C": 1.827, "Molière": 1.914}, "formulas'_errors_in_%_of_r²SCAN's_distance": {"ZBL": 69.8, "Kr–C": 64.8, "Molière": 72.7}, "of_the_methods_but_Hartree–Fock": {"spread_in_%_of_r²SCAN's_distance": 3.5, "against_ZBL": "all stop the atoms closer together"}}, {"energy_eV": 3, "distance_Å": {"r²SCAN": 1.037, "LDA": 1.01, "PBE0": 1.037, "ωB97M-V": 1.034, "Hartree–Fock": 1.109, "MP2": 1.027, "CCSD(T)": 1.034, "ZBL": 1.481, "Kr–C": 1.457, "Molière": 1.555}, "formulas'_errors_in_%_of_r²SCAN's_distance": {"ZBL": 42.9, "Kr–C": 40.6, "Molière": 50.0}, "of_the_methods_but_Hartree–Fock": {"spread_in_%_of_r²SCAN's_distance": 2.6, "against_ZBL": "all stop the atoms closer together"}}, {"energy_eV": 10, "distance_Å": {"r²SCAN": 0.892, "LDA": 0.878, "PBE0": 0.891, "ωB97M-V": 0.889, "Hartree–Fock": 0.923, "MP2": 0.886, "CCSD(T)": 0.89, "ZBL": 1.099, "Kr–C": 1.088, "Molière": 1.181}, "formulas'_errors_in_%_of_r²SCAN's_distance": {"ZBL": 23.2, "Kr–C": 21.9, "Molière": 32.4}, "of_the_methods_but_Hartree–Fock": {"spread_in_%_of_r²SCAN's_distance": 1.6, "against_ZBL": "all stop the atoms closer together"}}, {"energy_eV": 30, "distance_Å": {"r²SCAN": 0.714, "LDA": 0.709, "PBE0": 0.713, "ωB97M-V": 0.712, "Hartree–Fock": 0.724, "MP2": 0.712, "CCSD(T)": 0.713, "ZBL": 0.802, "Kr–C": 0.796, "Molière": 0.865}, "formulas'_errors_in_%_of_r²SCAN's_distance": {"ZBL": 12.3, "Kr–C": 11.5, "Molière": 21.1}, "of_the_methods_but_Hartree–Fock": {"spread_in_%_of_r²SCAN's_distance": 0.8, "against_ZBL": "all stop the atoms closer together"}}, {"energy_eV": 100, "distance_Å": {"r²SCAN": 0.513, "LDA": 0.511, "PBE0": 0.512, "ωB97M-V": 0.512, "Hartree–Fock": 0.515, "MP2": 0.512, "CCSD(T)": 0.512, "ZBL": 0.537, "Kr–C": 0.534, "Molière": 0.562}, "formulas'_errors_in_%_of_r²SCAN's_distance": {"ZBL": 4.7, "Kr–C": 4.2, "Molière": 9.7}, "of_the_methods_but_Hartree–Fock": {"spread_in_%_of_r²SCAN's_distance": 0.3, "against_ZBL": "all stop the atoms closer together"}}, {"energy_eV": 300, "distance_Å": {"r²SCAN": 0.3424, "LDA": 0.3417, "PBE0": 0.3423, "ωB97M-V": 0.3422, "Hartree–Fock": 0.3435, "MP2": 0.3422, "CCSD(T)": 0.3423, "ZBL": 0.3494, "Kr–C": 0.3462, "Molière": 0.3481}, "formulas'_errors_in_%_of_r²SCAN's_distance": {"ZBL": 2.0, "Kr–C": 1.1, "Molière": 1.7}, "of_the_methods_but_Hartree–Fock": {"spread_in_%_of_r²SCAN's_distance": 0.2, "against_ZBL": "all stop the atoms closer together"}}, {"energy_eV": 1000, "distance_Å": {"r²SCAN": 0.1886, "LDA": 0.1885, "PBE0": 0.1886, "ωB97M-V": 0.1886, "Hartree–Fock": 0.1888, "MP2": 0.1886, "CCSD(T)": 0.1886, "ZBL": 0.198, "Kr–C": 0.1946, "Molière": 0.1906}, "formulas'_errors_in_%_of_r²SCAN's_distance": {"ZBL": 5.0, "Kr–C": 3.2, "Molière": 1.1}, "of_the_methods_but_Hartree–Fock": {"spread_in_%_of_r²SCAN's_distance": 0.1, "against_ZBL": "all stop the atoms closer together"}}, {"energy_eV": 3000, "distance_Å": {"r²SCAN": 0.101, "LDA": 0.101, "PBE0": 0.101, "ωB97M-V": 0.101, "Hartree–Fock": 0.101, "MP2": 0.101, "CCSD(T)": 0.101, "ZBL": 0.1048, "Kr–C": 0.1035, "Molière": 0.1005}, "formulas'_errors_in_%_of_r²SCAN's_distance": {"ZBL": 3.8, "Kr–C": 2.5, "Molière": -0.4}, "of_the_methods_but_Hartree–Fock": {"spread_in_%_of_r²SCAN's_distance": 0.0, "against_ZBL": "all stop the atoms closer together"}}]}, "momentum_transfer_cross_section": {"about": "The classical scattering integral of 1 − cos θ over the impact area, at that energy in the centre-of-mass frame, by our own quadrature. A calculated curve counts only where it's positive, so the pair's attraction is left out. The nuclear stopping is the energy that the moving atom loses to one at rest, integrated over the impact area, and so is that area times half its loss in a head-on collision. It's for the elements' mean masses, and leaves out electronic stopping.", "values": [{"energy_eV": 100, "area_Å²": {"r²SCAN": 1.05, "LDA": 1.04, "PBE0": 1.05, "ωB97M-V": 1.04, "Hartree–Fock": 1.06, "MP2": 1.04, "CCSD(T)": 1.05, "ZBL": 1.19, "Kr–C": 1.18, "Molière": 1.36}, "formulas'_errors_in_%_of_r²SCAN's_area": {"ZBL": 13.8, "Kr–C": 12.6, "Molière": 29.3}, "nuclear_stopping": {"H on Ru": {"energy_in_the_laboratory_eV": 101, "eV_Å²": {"r²SCAN": 2.07, "ZBL": 2.36}}, "Ru on H": {"energy_in_the_laboratory_eV": 10127, "eV_Å²": {"r²SCAN": 208.0, "ZBL": 236.0}}}}, {"energy_eV": 300, "area_Å²": {"r²SCAN": 0.512, "LDA": 0.51, "PBE0": 0.512, "ωB97M-V": 0.511, "Hartree–Fock": 0.515, "MP2": 0.512, "CCSD(T)": 0.512, "ZBL": 0.537, "Kr–C": 0.53, "Molière": 0.563}, "formulas'_errors_in_%_of_r²SCAN's_area": {"ZBL": 4.7, "Kr–C": 3.5, "Molière": 9.8}, "nuclear_stopping": {"H on Ru": {"energy_in_the_laboratory_eV": 303, "eV_Å²": {"r²SCAN": 3.04, "ZBL": 3.18}}, "Ru on H": {"energy_in_the_laboratory_eV": 30380, "eV_Å²": {"r²SCAN": 304.0, "ZBL": 319.0}}}}, {"energy_eV": 1000, "area_Å²": {"r²SCAN": 0.179, "LDA": 0.179, "PBE0": 0.179, "ωB97M-V": 0.179, "Hartree–Fock": 0.179, "MP2": 0.179, "CCSD(T)": 0.179, "ZBL": 0.191, "Kr–C": 0.186, "Molière": 0.183}, "formulas'_errors_in_%_of_r²SCAN's_area": {"ZBL": 6.7, "Kr–C": 3.9, "Molière": 2.2}, "nuclear_stopping": {"H on Ru": {"energy_in_the_laboratory_eV": 1010, "eV_Å²": {"r²SCAN": 3.54, "ZBL": 3.77}}, "Ru on H": {"energy_in_the_laboratory_eV": 101268, "eV_Å²": {"r²SCAN": 355.0, "ZBL": 378.0}}}}, {"energy_eV": 3000, "area_Å²": {"r²SCAN": 0.0567, "LDA": 0.0566, "PBE0": 0.0566, "ωB97M-V": 0.0566, "Hartree–Fock": 0.0567, "MP2": 0.0566, "CCSD(T)": 0.0566, "ZBL": 0.0614, "Kr–C": 0.0595, "Molière": 0.0569}, "formulas'_errors_in_%_of_r²SCAN's_area": {"ZBL": 8.4, "Kr–C": 5.0, "Molière": 0.4}, "nuclear_stopping": {"H on Ru": {"energy_in_the_laboratory_eV": 3030, "eV_Å²": {"r²SCAN": 3.36, "ZBL": 3.64}}, "Ru on H": {"energy_in_the_laboratory_eV": 303804, "eV_Å²": {"r²SCAN": 337.0, "ZBL": 365.0}}}}]}, "electronic_states": {"about": "In r²SCAN. The screening is the energy as a share of the bare nuclei's repulsion. The spin is the excess of electrons with one spin over those with the other, or 2S. Where S² is well over S(S + 1), the determinant mixes several spin states, and its spin needn't be the true ground state's. Other methods' spins are given where their lowest configuration's differs. A dipole is positive if the second atom's end is. The next configuration's energy is over the lowest's, and is given only where one that was run lies within 1 eV. It has to differ in its numbers of σ, π, δ or φ electrons, or of doubly filled orbitals.", "values": [{"distance_Å": 0.05, "screening": 0.658, "electrons": "19 σ, 19 π, 7 δ", "spin": 3, "S²": 3.75, "highest_filled_level_eV": -4.78, "dipole_D": 0.3, "spin_in_other_methods": {"LDA": 1, "ωB97M-V": 1, "MP2": 1}, "next_configuration_eV": 0.2, "starts_tried": 21}, {"distance_Å": 0.07, "screening": 0.576, "electrons": "19 σ, 19 π, 7 δ", "spin": 3, "S²": 3.75, "highest_filled_level_eV": -4.74, "dipole_D": 0.27, "spin_in_other_methods": {"LDA": 1, "PBE0": 1, "ωB97M-V": 1, "MP2": 1}, "next_configuration_eV": 0.17, "starts_tried": 22}, {"distance_Å": 0.1, "screening": 0.481, "electrons": "19 σ, 19 π, 7 δ", "spin": 3, "S²": 3.75, "highest_filled_level_eV": -4.73, "dipole_D": 0.27, "spin_in_other_methods": {"LDA": 1, "PBE0": 1, "ωB97M-V": 1, "MP2": 1, "CCSD(T)": 1}, "next_configuration_eV": 0.13, "starts_tried": 23}, {"distance_Å": 0.125, "screening": 0.416, "electrons": "19 σ, 19 π, 7 δ", "spin": 3, "S²": 3.75, "highest_filled_level_eV": -4.75, "dipole_D": 0.3, "spin_in_other_methods": {"LDA": 1, "PBE0": 1, "ωB97M-V": 1, "MP2": 1, "CCSD(T)": 1}, "next_configuration_eV": 0.05, "starts_tried": 25}, {"distance_Å": 0.15, "screening": 0.362, "electrons": "19 σ, 19 π, 7 δ", "spin": 3, "S²": 3.75, "highest_filled_level_eV": -4.78, "dipole_D": 0.32, "spin_in_other_methods": {"LDA": 1, "PBE0": 1, "ωB97M-V": 1, "MP2": 1, "CCSD(T)": 1}, "next_configuration_eV": 0.1, "starts_tried": 23}, {"distance_Å": 0.2, "screening": 0.283, "electrons": "19 σ, 19 π, 7 δ", "spin": 3, "S²": 3.75, "highest_filled_level_eV": -4.81, "dipole_D": 0.34, "spin_in_other_methods": {"LDA": 1, "ωB97M-V": 1, "MP2": 1, "CCSD(T)": 1}, "next_configuration_eV": 0.07, "starts_tried": 21}, {"distance_Å": 0.25, "screening": 0.229, "electrons": "19 σ, 19 π, 7 δ", "spin": 3, "S²": 3.75, "highest_filled_level_eV": -4.82, "dipole_D": 0.37, "spin_in_other_methods": {"ωB97M-V": 1, "MP2": 1, "CCSD(T)": 1}, "next_configuration_eV": 0.05, "starts_tried": 20}, {"distance_Å": 0.3, "screening": 0.19, "electrons": "19 σ, 20 π, 6 δ", "spin": 3, "S²": 3.75, "highest_filled_level_eV": -4.7, "dipole_D": 0.26, "next_configuration_eV": 0.15, "starts_tried": 21}, {"distance_Å": 0.35, "screening": 0.158, "electrons": "19 σ, 20 π, 6 δ", "spin": 3, "S²": 3.75, "highest_filled_level_eV": -4.71, "dipole_D": 0.31, "next_configuration_eV": 0.35, "starts_tried": 23}, {"distance_Å": 0.4, "screening": 0.129, "electrons": "19 σ, 20 π, 6 δ", "spin": 3, "S²": 3.75, "highest_filled_level_eV": -4.72, "dipole_D": 0.35, "next_configuration_eV": 0.52, "starts_tried": 24}, {"distance_Å": 0.45, "screening": 0.105, "electrons": "19 σ, 20 π, 6 δ", "spin": 3, "S²": 3.75, "highest_filled_level_eV": -4.75, "dipole_D": 0.39, "next_configuration_eV": 0.65, "starts_tried": 20}, {"distance_Å": 0.5, "screening": 0.0855, "electrons": "19 σ, 20 π, 6 δ", "spin": 3, "S²": 3.75, "highest_filled_level_eV": -4.79, "dipole_D": 0.43, "next_configuration_eV": 0.74, "starts_tried": 20}, {"distance_Å": 0.6, "screening": 0.0557, "electrons": "19 σ, 20 π, 6 δ", "spin": 3, "S²": 3.75, "highest_filled_level_eV": -4.88, "dipole_D": 0.5, "next_configuration_eV": 0.82, "starts_tried": 21}, {"distance_Å": 0.7, "screening": 0.036, "electrons": "19 σ, 20 π, 6 δ", "spin": 3, "S²": 3.75, "highest_filled_level_eV": -4.86, "dipole_D": 0.58, "next_configuration_eV": 0.81, "starts_tried": 16}, {"distance_Å": 0.8, "screening": 0.0227, "electrons": "19 σ, 20 π, 6 δ", "spin": 3, "S²": 3.75, "highest_filled_level_eV": -4.78, "dipole_D": 0.7, "next_configuration_eV": 0.74, "starts_tried": 16}, {"distance_Å": 0.9, "screening": 0.0135, "electrons": "19 σ, 20 π, 6 δ", "spin": 3, "S²": 3.75, "highest_filled_level_eV": -4.7, "dipole_D": 0.85, "next_configuration_eV": 0.64, "starts_tried": 16}, {"distance_Å": 1.0, "screening": 0.00685, "electrons": "19 σ, 20 π, 6 δ", "spin": 3, "S²": 3.75, "highest_filled_level_eV": -4.64, "dipole_D": 1.02, "next_configuration_eV": 0.54, "starts_tried": 16}, {"distance_Å": 1.1, "screening": 0.00209, "electrons": "19 σ, 20 π, 6 δ", "spin": 3, "S²": 3.75, "highest_filled_level_eV": -4.59, "dipole_D": 1.2, "next_configuration_eV": 0.44, "starts_tried": 16}, {"distance_Å": 1.2, "screening": -0.00132, "electrons": "19 σ, 20 π, 6 δ", "spin": 3, "S²": 3.76, "highest_filled_level_eV": -4.56, "dipole_D": 1.39, "next_configuration_eV": 0.34, "starts_tried": 20}, {"distance_Å": 1.3, "screening": -0.00372, "electrons": "19 σ, 20 π, 6 δ", "spin": 3, "S²": 3.76, "highest_filled_level_eV": -4.54, "dipole_D": 1.57, "next_configuration_eV": 0.26, "starts_tried": 20}]}, "convergence_with_the_basis": [{"distance_Å": 0.1, "r²SCAN_eV": {"double_zeta": 3048.2, "triple_zeta": 3046.9, "quadruple_zeta": 3046.7}, "triple_over_quadruple_in_%": 0.0}, {"distance_Å": 0.35, "r²SCAN_eV": {"double_zeta": 285.3, "triple_zeta": 285.2, "quadruple_zeta": 285.0}, "triple_over_quadruple_in_%": 0.1}, {"distance_Å": 0.7, "r²SCAN_eV": {"double_zeta": 32.79, "triple_zeta": 32.6, "quadruple_zeta": 32.49}, "triple_over_quadruple_in_%": 0.4}, {"distance_Å": 1.0, "r²SCAN_eV": {"double_zeta": 4.413, "triple_zeta": 4.343, "quadruple_zeta": 4.326}, "triple_over_quadruple_in_%": 0.4}], "against_VASP": {"about": "How close VASP's PAW files can come. These are other runs than those above: r²SCAN without spin and with Fermi smearing of 0.3 eV, for the pair and its atoms, so that both codes treat spin and occupations alike. The values are free energies. VASP had its PBE-made files, a cubic box of 11 Å and the stated cutoff. Its error is against PySCF with all electrons, and includes those of its frozen cores, its overlapping spheres, its cutoff and its box, and that of PySCF's basis. The box's reached 3.5% in tests with Cs, at 3 eV. VASP's error is given as a percentage only where the all-electron repulsion is over 3 eV. A null is a run that didn't converge or finish, as VASP's may not where its spheres overlap far.", "values": [{"distance_Å": 0.4, "all_electrons_eV": 203.0, "VASP_eV": {"H and Ru at 400 eV": 133.2, "H and Ru_pv at 400 eV": 197.2, "H_h_GW and Ru_sv_GW at 900 eV": 208.3}, "error_in_%": {"H and Ru at 400 eV": -34.4, "H and Ru_pv at 400 eV": -2.9, "H_h_GW and Ru_sv_GW at 900 eV": 2.6}}, {"distance_Å": 0.45, "all_electrons_eV": 146.6, "VASP_eV": {"H and Ru at 400 eV": 103.6, "H and Ru_pv at 400 eV": 149.4, "H_h_GW and Ru_sv_GW at 900 eV": 154.5}, "error_in_%": {"H and Ru at 400 eV": -29.3, "H and Ru_pv at 400 eV": 1.9, "H_h_GW and Ru_sv_GW at 900 eV": 5.4}}, {"distance_Å": 0.5, "all_electrons_eV": 106.5, "VASP_eV": {"H and Ru at 400 eV": 80.83, "H and Ru_pv at 400 eV": 113.4, "H_h_GW and Ru_sv_GW at 900 eV": 114.4}, "error_in_%": {"H and Ru at 400 eV": -24.1, "H and Ru_pv at 400 eV": 6.4, "H_h_GW and Ru_sv_GW at 900 eV": 7.4}}, {"distance_Å": 0.6, "all_electrons_eV": 57.19, "VASP_eV": {"H and Ru at 400 eV": 48.99, "H and Ru_pv at 400 eV": 64.97, "H_h_GW and Ru_sv_GW at 900 eV": 61.94}, "error_in_%": {"H and Ru at 400 eV": -14.3, "H and Ru_pv at 400 eV": 13.6, "H_h_GW and Ru_sv_GW at 900 eV": 8.3}}, {"distance_Å": 0.7, "all_electrons_eV": 31.03, "VASP_eV": {"H and Ru at 400 eV": 29.01, "H and Ru_pv at 400 eV": 36.35, "H_h_GW and Ru_sv_GW at 900 eV": 32.96}, "error_in_%": {"H and Ru at 400 eV": -6.5, "H and Ru_pv at 400 eV": 17.2, "H_h_GW and Ru_sv_GW at 900 eV": 6.2}}, {"distance_Å": 0.8, "all_electrons_eV": 16.46, "VASP_eV": {"H and Ru at 400 eV": 16.3, "H and Ru_pv at 400 eV": 19.36, "H_h_GW and Ru_sv_GW at 900 eV": 17.06}, "error_in_%": {"H and Ru at 400 eV": -1.0, "H and Ru_pv at 400 eV": 17.6, "H_h_GW and Ru_sv_GW at 900 eV": 3.6}}, {"distance_Å": 0.9, "all_electrons_eV": 7.983, "VASP_eV": {"H and Ru at 400 eV": 8.186, "H and Ru_pv at 400 eV": 9.316, "H_h_GW and Ru_sv_GW at 900 eV": 8.11}, "error_in_%": {"H and Ru at 400 eV": 2.5, "H and Ru_pv at 400 eV": 16.7, "H_h_GW and Ru_sv_GW at 900 eV": 1.6}}, {"distance_Å": 1.0, "all_electrons_eV": 2.862, "VASP_eV": {"H and Ru at 400 eV": 3.048, "H and Ru_pv at 400 eV": 3.405, "H_h_GW and Ru_sv_GW at 900 eV": 2.876}}, {"distance_Å": 1.1, "all_electrons_eV": -0.27, "VASP_eV": {"H and Ru at 400 eV": -0.151, "H and Ru_pv at 400 eV": -0.06, "H_h_GW and Ru_sv_GW at 900 eV": -0.271}}, {"distance_Å": 1.2, "all_electrons_eV": -2.169, "VASP_eV": {"H and Ru at 400 eV": -2.094, "H and Ru_pv at 400 eV": -2.084, "H_h_GW and Ru_sv_GW at 900 eV": -2.17}}, {"distance_Å": 1.3, "all_electrons_eV": -3.28, "VASP_eV": {"H and Ru at 400 eV": -3.227, "H and Ru_pv at 400 eV": -3.241, "H_h_GW and Ru_sv_GW at 900 eV": -3.279}}, {"distance_Å": 1.4, "all_electrons_eV": -3.877, "VASP_eV": {"H and Ru at 400 eV": -3.84, "H and Ru_pv at 400 eV": -3.857, "H_h_GW and Ru_sv_GW at 900 eV": -3.873}}, {"distance_Å": 1.5, "all_electrons_eV": -4.136, "VASP_eV": {"H and Ru at 400 eV": -4.113, "H and Ru_pv at 400 eV": -4.126, "H_h_GW and Ru_sv_GW at 900 eV": -4.132}}]}, "run_times": ["a free atom's levels in PySCF, in r²SCAN and then Hartree–Fock, to choose its frozen core, 2 runs (1 atoms): 2 to 31 s each on 16 vCPUs (AMD EPYC).", "all-electron runs of a free atom in PySCF: a search of its configurations in r²SCAN, and then LDA, PBE0, ωB97M-V, Hartree–Fock, MP2 and CCSD(T), 2 runs (1 atoms): 9 to 370 s each on 16 vCPUs (AMD EPYC, Intel Xeon).", "all-electron runs of the pair at each distance in PySCF: a search of its configurations in r²SCAN, and then LDA, PBE0, ωB97M-V, Hartree–Fock, MP2 and CCSD(T) (2 atoms): 1,540 s on 32 vCPUs (Intel Xeon).", "a search of the pair's configurations, in all-electron Hartree–Fock in PySCF (2 atoms): 195 s on 16 vCPUs (AMD EPYC).", "all-electron runs of a free atom in PySCF, from each high-spin filling of its s and d orbitals: r²SCAN, LDA, PBE0, ωB97M-V, Hartree–Fock, MP2 and CCSD(T) (1 atoms): 1,280 s on 16 vCPUs (AMD EPYC).", "all-electron r²SCAN single points without spin in PySCF, of the pair and its atoms (2 atoms): 58 s on 16 vCPUs (AMD EPYC)."]}